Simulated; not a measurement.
{"formula": "PrPd2Al", "space_group": "Pnma", "property": "Bader charges", "method": {"name": "r²SCAN, with Bader's analysis of the density", "program": "our DFT code", "known_error": "In our tests on ten compounds of lanthanides with 4f in the core, our DFT code's charge on the lanthanide was 0.03 to 0.08 e higher than VASP's, and no other element's differed by more."}, "notes": ["A Bader charge is not an oxidation state: in a salt it's usually smaller, and in an alloy it also counts how the atoms share the space.", "Our own script averages the atoms' charges, and gives any maximum of the density on a bond between two like atoms of a non-metal or metalloid to those atoms.", "Electrons between the atoms, as in an electride, count as an atom's unless the density has a maximum there.", "The remaining notes are on the crystal's structure and ground state.", "Pr is calculated as trivalent, with its 4f electrons held in the core, so their moment and levels are left out. Its PAW file is pslibrary's, regenerated with an added f projector that was set by agreement with VASP."], "values": {"mean_charges_e": {"Pr": 1.53, "Pd": -1.46, "Al": 1.38}, "mean_basin_volumes_Å3": {"Pr": 20.3, "Pd": 24.3, "Al": 9.6}}, "structure": {"cell": {"a": 7.552, "b": 7.027, "c": 5.908}, "sites": [["Pr", "4c", 0.0328, 0.25, 0.1546], ["Pd", "8d", 0.1751, 0.0534, 0.5879], ["Al", "4c", 0.3796, 0.25, 0.8451]], "relaxed_in": "r²SCAN", "starting_structure": "a calculated one from the Materials Project"}, "ground_state": {"method": "r²SCAN", "program": "our DFT code", "energy_above_hull_meV_per_atom": 0, "magnetic_order_without_4f_moments": "none"}, "run_times": {"this_property": ["Our DFT code, r²SCAN single point with Bader charges (16 atoms, 300 k-points): 31 s on 16 vCPUs (AMD EPYC)."]}}